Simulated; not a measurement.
{"formula": "FeHCl4", "space_group": "P2_1/m", "property": "refractive index and optical absorption", "method": {"name": "r²SCAN+U+rVV10 by independent particles, moved to HSE06's gap, without excitons, local fields, phonons or spin–orbit coupling", "program": "dft", "known_error": "We have no test on magnets, and in our tests on 54 other crystals with direct gaps over 1.2 eV, it missed the refractive index measured below the gap by 3% on average."}, "notes": ["In a magnet one shift for all transitions is crude, and those within an ion's own shell, which colour many such crystals, are missing. Local fields would lower the index and the absorption most for light polarised perpendicular to its chains.", "The onsets share the error of HSE06's gap. In our tests on 44 magnetic insulators of 3d metals, HSE06 missed the measured gap, mostly an edge of absorption, by 0.7 eV on average, and was usually too wide.", "The remaining notes are on the crystal's structure and ground state.", "In our tests on five chlorides and bromides, the gap in r²SCAN with a U was up to 1.5 eV too narrow.", "r²SCAN+U+rVV10 can choose the wrong magnetic order, or give one to a crystal that really has none."], "caution": "The crystal's structure or ground state is in some doubt; see the notes after the results.", "structure": {"cell": {"a": 3.697, "b": 9.493, "c": 8.747, "beta": 100.32}, "sites": [["Fe", "2e", -0.0268, 0.25, 0.4329], ["H", "2e", 0.0151, 0.25, 1.043], ["Cl", "2e", 0.2564, 0.25, 0.9536], ["Cl", "2e", 0.5411, 0.25, 0.5927], ["Cl", "4f", -0.0843, 0.064, 0.2911]], "relaxed_in": "r²SCAN+U+rVV10 (U = 2.5 eV on Fe)", "starting_structure": "a calculated one from the Alexandria database"}, "values": {"refractive_index_at_long_wavelengths": 1.77, "electronic_permittivity": 3.13, "refractive_index_at_589_nm": 1.85, "refractive_index_at_589_nm_by_polarisation": {"perpendicular to the bc plane": 1.77, "along c": 1.82, "along b": 1.94}, "birefringence_at_long_wavelengths": 0.12, "birefringence_at_589_nm": 0.167, "abbe_number": 12, "onset_of_direct_absorption_at_1_per_μm_eV": 3.33, "onset_above_band_gap_eV": 0.06, "onset_of_direct_absorption_at_10_per_μm_eV": 3.56, "direct_absorption_at_589_nm_per_μm": 0, "efficiency_of_an_ideal_solar_cell_0.5_μm_thick_by_direct_absorption_percent": 2.1}, "ground_state": {"method": "r²SCAN+U+rVV10", "program": "dft", "energy_above_hull_meV_per_atom": 83, "magnetic_order": "antiferromagnetic"}, "notes_on_the_results": {"notes": ["Every transition is moved up by 0.89 eV, which makes the least direct gap 3.29 eV, as in HSE06. The band gap in HSE06 is 3.27 eV, and without phonons nothing is absorbed between the two.", "The transition across r²SCAN+U+rVV10's least direct gap is forbidden or nearly so: its Kane energy 2|p|²/m is under 0.01 eV. The first transition at that point whose mean Kane energy is 1 eV or more lies 2.77 eV higher.", "The polarisations' onsets lie close together: their spread, from where one reaches 1 per μm to where all do, is 0.06 eV.", "Up to 10 eV, the mean ε₂, smoothed by 0.1 eV, has peaks of 3.5 at 3.8 eV, 1.9 at 6.0 eV and 1.3 at 7.0 eV.", "The remaining notes are on the crystal's structure and ground state.", "The crystal's relaxation moved far from the starting structure."]}, "run_times": {"this_property": ["HSE06 single point with band energies (24 atoms, 12 k-points, bands at 10 k-points, spin-polarised): 41 s on 16 vCPUs (AMD EPYC).", "r²SCAN+U+rVV10 single point with independent-particle optics (24 atoms, 72 k-points, 36-point k-mesh for the optics, 220 bands, k·p interpolation between the k-points, spin-polarised): 1.9 min on 16 vCPUs (AMD EPYC).", "r²SCAN+U+rVV10 single point with independent-particle optics (24 atoms, 72 k-points, 1 k-point for the optics, 62 empty bands, spin-polarised): 52 s on 16 vCPUs (Intel Xeon).", "Together these used 55 vCPU-minutes."]}}